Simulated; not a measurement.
{"what": "the Cl 2p, Si 2p and O 1s XPS lines at a defect", "defect": "a dangling bond on Si, backed by three Si", "passivant": "Cl", "place": "0.6 Å into the Si from interface 1, the upper (001) face of Si under HfO₂", "stack": "HfO₂ on Si(001)", "series": ["XPS lines: one dangling bond's passivants (at H111, a dangling bond on Si, backed by three Si) in a stack of HfO₂ on Si(001), by the passivant", "XPS lines: Cl on the dangling bonds in a stack of HfO₂ on Si(001)"], "model": "The clean cell has 237 atoms and is 10.9 × 10.9 Å in the plane. It repeats 17 Å of Si and 14 Å of amorphous HfO₂, with no vacuum. The cell is a periodic stack of 17 Å of Si(001), at its own r²SCAN lattice in the plane, and 14 Å of amorphous HfO₂, of about 10.0 g/cm³. The channel's two faces have 24 Si–O and 4 Si–H bonds, and 2 Si–Si between their own atoms. The film has just enough oxygen to close every shell. The learned potentials NEP89 and PET-MAD melted the film and cooled it over about 160 ps, with restraints that kept the faces' chosen bonds, the layers and a small dipole, and kept it from crystallising. It was chosen from several such quenches for a clean gap and a weak field in the channel, in r²SCAN. r²SCAN made and undid 24 defects in it, to let it settle, and relaxed its atoms and its period. A real interface has many local structures, and this is only one model.", "method": "XPS binding energies by ΔSCF in VASP 6.6.1, with plane waves to 420 eV and PAW potentials, in the screened hybrid HSE06, the meta-GGA r²SCAN and the GGA PBEsol, each self-consistent. A binding energy is the total energy with one core electron taken from one atom, less the ground state's, with the atoms held. The valence electrons relax about the hole. The hole is spherical and has no spin, and the other core electrons are frozen, so there are no multiplets, spin–orbit splittings, satellites or widths. The structures were relaxed beforehand in our DFT code's HSE06. The runs have the one k-point (¼, ¼, ¼). The electron leaves the cell, and the hole's periodic images are removed by this study's own solution of Komsa and Pasquarello's model, with the layers' calculated optical permittivities. That leaves a lone hole at its nearest interface, with the thick layer on each side going on for ever, and with any layer of under 8.5 Å between them as it is. No layer has free carriers. The defect has the lowest form that a search found near its site, from starts that were built by rule or proposed by learned potentials. It's named as it was built, and its bonds show what it became. Only a few of the added and near atoms have a hole. Most near ones were picked for a bond to an added atom or for the largest change of their potential in our DFT code, so they aren't typical. Each charge has the spin that a search for lower electronic states found in our DFT code, and keeps it with the hole. Of the charges that stayed at the defect, those given are up to three that HSE06 has lowest as the Fermi level crosses the gap of Si, with the one at its top, and the neutral one of a bare O vacancy. None under −4 was tried, and those over +4 only for some impurities and added protons. The defect's own images are removed by that model too, with static permittivities, and its cell is lined up with the clean stack at the far atoms. The PAW files are Cl_GW, H, Hf_sv_GW, O and Si_GW. VASP's warning from BRMIX comes once, as a charged cell's run starts from neutral atoms' densities, and is harmless there. Where mixing didn't settle, a run went on by direct minimisation, and any error from FEXCP is that first try's.", "known_errors": "Against measurements, this study's HSE06 values (r²SCAN's at metals) were off on average by 0.32 eV (28.4%) in 55 shifts of atoms at interfaces or defects (with the right sign in 50 of the 51 of 0.3 eV or more), 0.33 eV (12.1%) in 16 shifts between layers (with the right sign in 16 of the 16 of 0.3 eV or more) and 0.42 eV (42% of a typical shift of 1 eV) in 38 lines counted from another element's or from a metal's Fermi level. Our marks are 25% with nine right signs in ten for each of the first two groups, and 0.5 eV for the third. By those, the first misses. Without GeO₂'s values, whose miss led us to change Ge's PAW file, the first group was 0.29 eV (26.6%) off, and the first misses. 49 more measured values have no calculated one. A measured peak's assignment to a bonding is itself often inferred, and some were measured on another shell, as Ga's and Ge's 3d. Of the shifts in the first two groups, Si's 36 were 0.20 eV (10.8%) off; O's 12 were 0.50 eV (32.1%) off. As a test of the frozen core, HSE06's shifts between gas molecules were set against all-electron ΔSCF in PySCF: Cl 2p was, on average over 2 shifts, 0.04 eV (4%) too large; Si 2p was, on average over 5 shifts, 0.26 eV (12%) too large; O 1s was, on average over 15 shifts, 0.02 eV (1%) off. In r²SCAN, a cell of twice the area moved six shifts in three clean stacks by up to 0.04 eV (4% of a shift of 1 eV), and a 4 × 4 mesh of k-points by up to 0.01. A shift between two layers includes this model's interface dipole. Its error can only be judged from the band offsets, which have the functional's own error too. In our DFT code's HSE06 its barrier for holes from Si into amorphous HfO₂, as a mean over its interfaces, is 0.20 eV (8%) under the median of 6 laboratories' measurements, which span 0.6 eV. Over this study's defects the size checks average 0.02, 0.03 and 0.07 eV at charges 0, ±1 and ±2 (about 9, 3 and 6% of the initial-state changes), though far-reaching forms have none. At ±3 and ±4, where few have one, the correction for the defect's images averages 0.4 eV (25%). No higher charge has one, so those are the least sure. ", "conventions": "A shift is positive where the binding energy is higher, and counts from a layer's mean line in the clean stack: Si 2p from that of the Si and O 1s from that of the amorphous HfO₂. A mean line is that of the layer's regular inner atoms, with their mean initial state and the mean screening of up to three of them. A shift's initial-state part is that of the core's Kohn–Sham level in the ground state, and its final-state part is the rest, which comes from how the hole is screened. Each binding energy is calculated as a difference from the same line in a gas, and put on an absolute scale by the measured Cl 2p₃/₂ at 207.22 eV in HCl (as given in Jolly, Lawrence Berkeley Laboratory report LBL-2565, 1974, on an old scale that is probably about 0.2 eV low), Si 2p at 107.3 eV in SiH₄ (as given in Ozaki, arXiv:1607.05544, 2016) and O 1s at 539.9 eV in H₂O (as given in Huang, J. Chem. Theory Comput., 20, 7990, 2024). A shift uses no measured value. The valence edge of Si is its bulk's, at the layer's middle in the clean stack, in each functional's own bands, and a crystal's includes spin–orbit coupling. Its distance from this cell's last filled level is our DFT code's, with r²SCAN's for PBEsol. A measurement from the Fermi level is higher by that level's height over the edge. An IAO charge is an atom's charge in our DFT code's intrinsic atomic orbitals, in HSE06, without the hole. Atoms keep their numbers in the clean stack. A depth counts from the plane that divides two layers, which an interface's own atoms can lie on either side of. Interface 1 is the upper (001) face of Si under HfO₂. Interface 2 is the lower (001) face of Si under HfO₂. Added atoms follow the last. A change is an atom's binding energy with the defect, less its own in the clean stack. Places in Å count from the defect's centre, with z across the layers.", "mean_lines_of_the_clean_stack": [{"line": "Si 2p", "layer": "Si", "inner_atoms": 72, "of_which_a_hole_counts_in_the_mean": 1, "shift_eV": "the zero", "Si 2p binding energy from the valence edge of Si, eV": {"HSE06": 99.17, "r²SCAN": 99.31, "PBEsol": 99.63}, "standard_deviation_of_their_initial_state_shifts_in_PBEsol_eV": 0.08, "slope_of_the_layer's_initial_state_shifts_along_z_in_PBEsol_eV_per_nm": 0.1, "part of the line that is screening by the other layers, in the continuum model, eV": 0.02}, {"line": "O 1s", "layer": "amorphous HfO₂", "inner_atoms": 57, "of_which_a_hole_counts_in_the_mean": 3, "shift_eV": "the zero", "O 1s binding energy from the valence edge of Si, eV": {"HSE06": 529.99, "r²SCAN": 530.26, "PBEsol": 530.58}, "standard_deviation_of_their_initial_state_shifts_in_PBEsol_eV": 0.27, "slope_of_the_layer's_initial_state_shifts_along_z_in_PBEsol_eV_per_nm": 0.28, "part of the line that is screening by the other layers, in the continuum model, eV": -0.06}], "the_same_atoms_in_the_clean_stack": [{"atom": "Si100", "place": "0.6 Å into the Si from interface 1", "bonds_angstrom": {"H111": 1.479, "Si91": 2.344, "Si92": 2.364, "Si99": 2.404}, "iao_charge": 0.05, "Si 2p shift, eV": {"HSE06": 0.0, "r²SCAN": 0.01, "PBEsol": -0.05}, "parts_of_PBEsol's_shift_eV": {"initial_state": -0.19, "final_state": 0.14}}, {"atom": "O192", "place": "2.3 Å into the amorphous HfO₂ from interface 1", "bonds_angstrom": {"Hf182": 2.097, "Hf224": 2.124, "Hf154": 2.139}, "bond_angles_degrees": [94, 119, 122], "iao_charge": -0.82, "O 1s shift, eV": {"HSE06": -0.07, "r²SCAN": -0.08, "PBEsol": -0.09}, "parts_of_PBEsol's_shift_eV": {"initial_state": 0.06, "final_state": -0.15}}], "with_the_defect": [{"charge": "0", "net_spin_moment_mu_B": 0, "Fermi levels at which our DFT code's HSE06 has it lowest of the charges that stayed at the defect, in eV over the valence edge of Si where that layer comes nearest, in a gap of 1.13 eV": [0.0, 1.13], "place": "0.3 Å into the amorphous HfO₂ from interface 1", "new_bonds_angstrom": {"Si100–Cl238": 2.08}, "atoms_with_a_hole": [{"atom": "Cl238", "which": "added", "place": "1.3 Å into the amorphous HfO₂ from interface 1", "bonds_angstrom": {"Si100": 2.082}, "iao_charge": -0.24, "Cl 2p₃/₂ binding energy from the valence edge of Si, eV": {"HSE06": 198.34, "r²SCAN": 198.61, "PBEsol": 198.76}}, {"atom": "Si100", "which": "bonded to the added Cl", "place": "0.7 Å into the Si from interface 1", "bonds_angstrom": {"Cl238": 2.082, "Si91": 2.354, "Si92": 2.376, "Si99": 2.395}, "iao_charge": 0.23, "Si 2p shift, eV": {"HSE06": 0.82, "r²SCAN": 0.8, "PBEsol": 0.69}, "parts_of_PBEsol's_shift_eV": {"initial_state": 0.61, "final_state": 0.08}, "change_eV": {"HSE06": 0.82, "r²SCAN": 0.79, "PBEsol": 0.74}, "parts_of_PBEsol's_change_eV": {"initial_state": 0.8, "final_state": -0.06}}, {"atom": "O192", "which": "3.2 Å from the defect's centre", "place": "2.4 Å into the amorphous HfO₂ from interface 1", "bonds_angstrom": {"Hf154": 2.093, "Hf182": 2.097, "Hf224": 2.125}, "bond_angles_degrees": [96, 121, 121], "iao_charge": -0.81, "O 1s shift, eV": {"HSE06": -0.15, "r²SCAN": -0.15, "PBEsol": -0.17}, "parts_of_PBEsol's_shift_eV": {"initial_state": -0.06, "final_state": -0.11}, "change_eV": {"HSE06": -0.08, "r²SCAN": -0.08, "PBEsol": -0.08}, "parts_of_PBEsol's_change_eV": {"initial_state": -0.11, "final_state": 0.03}}], "near_atoms_angstrom": {"Si100": [0.21, -0.16, -1.01], "Cl238": [-0.21, 0.16, 1.01], "Si99": [-1.42, -1.92, -0.96], "Si91": [-0.53, 1.78, -2.11], "O110": [-1.81, -2.38, 0.54], "Si92": [2.29, -0.92, -1.86], "O192": [2.37, 0.35, 2.11], "O164": [0.1, 2.81, 2.12], "O106": [-3.33, 1.87, -0.3], "Si96": [-3.1, -0.85, -2.18], "Hf224": [2.1, 2.46, 2.24], "O157": [-2.4, 1.21, 2.88], "Si83": [-1.85, 0.53, -3.6], "O210": [-0.07, 0.12, 4.12], "Hf182": [1.75, -0.92, 3.65], "Si89": [-0.31, -3.61, -2.09], "Si84": [1.01, -2.21, -3.44], "Hf146": [-2.39, -2.71, 2.42], "Hf168": [-0.73, 2.05, 4.01]}, "PBEsol's initial-state changes of the near atoms' lines, with no hole, eV": {"Si100 2p": 0.8, "Si99 2p": -0.12, "Si91 2p": 0.06, "O110 1s": -0.06, "Si92 2p": 0.1, "O192 1s": -0.11, "O164 1s": -0.07, "O106 1s": -0.02, "Si96 2p": -0.02, "Hf224 4f": 0.0, "O157 1s": -0.01, "Si83 2p": 0.02, "O210 1s": -0.02, "Hf182 4f": 0.02, "Si89 2p": -0.06, "Si84 2p": 0.06, "Hf146 4f": 0.02, "Hf168 4f": -0.01}}], "agreement_of_the_functionals_on_the_changes": {"margin": 0.1, "all methods": {"on_each_atom's_sign": {"agree": 1, "disagree": 0, "too_close_to_tell": 1}, "on_each_pair's_order": {"agree": 1, "disagree": 0}}, "r²SCAN against HSE06": {"on_each_atom's_sign": {"agree": 1, "disagree": 0, "too_close_to_tell": 1}, "on_each_pair's_order": {"agree": 1, "disagree": 0}, "mean_difference": -0.015, "mean_absolute_difference_as_percent_of_the_mean_size": 3.3, "mean_absolute_difference_in_changes_between_atoms_as_percent_of_their_mean_size": 3.3}, "PBEsol against HSE06": {"on_each_atom's_sign": {"agree": 1, "disagree": 0, "too_close_to_tell": 1}, "on_each_pair's_order": {"agree": 1, "disagree": 0}, "mean_difference": -0.04, "mean_absolute_difference_as_percent_of_the_mean_size": 8.9, "mean_absolute_difference_in_changes_between_atoms_as_percent_of_their_mean_size": 8.9}}, "median minutes for one hole on 32 CPUs, with each functional starting from the last one's orbitals": {"PBEsol": 6.3, "r²SCAN": 6.5, "HSE06": 33.4}, "run_times": ["single points of the ground state in VASP, in PBEsol, then r²SCAN, then HSE06, 2 runs (237 atoms): 3,259 to 3,577 s each on 32 vCPUs (AMD EPYC, Intel Xeon).", "single points with a core hole in VASP, in PBEsol, then r²SCAN, then HSE06, 9 runs (237 atoms): 1,844 to 3,948 s each on 32 vCPUs (AMD EPYC, Intel Xeon)."]}